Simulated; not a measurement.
{"formula": "Ag3InHfTe4", "space_group": "P-43m", "property": "Bader charges", "method": {"name": "r²SCAN+rVV10, with Bader's analysis of the density", "program": "our DFT code", "known_error": "In our tests on over 100 crystals, our DFT code's and VASP's mean charges of an element differed by 0.01 e in the median, and by about 0.3 e at most, in perchlorates, where our DFT code's match a calculation with all the electrons."}, "notes": ["A Bader charge is not an oxidation state: in a salt it's usually smaller, and in an alloy it also counts how the atoms share the space.", "Our own script averages the atoms' charges, and gives any maximum of the density on a bond between two like atoms of a non-metal or metalloid to those atoms.", "The values leave out spin–orbit coupling.", "The remaining notes are on the crystal's structure and ground state.", "r²SCAN+rVV10 puts Cu's and Ag's filled d levels too high, so such a compound's gap is typically 0.6 to 1.1 eV too narrow, and can close."], "structure": {"cell": {"a": 6.733}, "sites": [["Ag", "3c", 0, 0.5, 0.5], ["In", "1a", 0, 0, 0], ["Hf", "1b", 0.5, 0.5, 0.5], ["Te", "4e", 0.2669, 0.2669, 0.2669]], "relaxed_in": "r²SCAN+rVV10", "starting_structure": "a calculated one from the Open Quantum Materials Database"}, "values": {"mean_charges_e": {"Ag": 0.12, "In": 0.59, "Hf": 1.67, "Te": -0.65}, "mean_basin_volumes_Å3": {"Ag": 26.5, "In": 34.5, "Hf": 16.9, "Te": 43.5}}, "ground_state": {"method": "r²SCAN+rVV10", "program": "our DFT code", "energy_above_hull_meV_per_atom": 187, "magnetic_order": "none"}, "run_times": {"this_property": ["Our DFT code, r²SCAN+rVV10 single point with Bader charges (9 atoms, 128 k-points): 21 s on 4 vCPUs (AMD EPYC)."]}}